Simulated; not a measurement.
{"formula": "Na2Ta4O11", "space_group": "R-3c", "property": "relaxed structure and ground state", "method": {"name": "vdW-DF2", "program": "VASP 6.6.1", "in_general": "The crystal is relaxed with density functional theory in VASP, a plane-wave PAW code, using vdW-DF2, a nonlocal van der Waals functional, with spin. DFT starts from a learned potential's guess (PET-MAD or PET-OMat) where that lies near the starting structure, and from the starting structure too where the guess goes far. A few collinear magnetic orders are tried wherever a moment survives, and the relaxation keeps the starting symmetry unless such an order lowers it. All this is at 0 K, for perfectly ordered crystals, without zero-point energy, spin–orbit coupling or a Hubbard U. VASP gives the energies, forces and stresses, and our own optimiser moves the atoms and the cell, with the stress corrected for the finite cutoff."}, "structure": {"cell": {"a": 6.363, "c": 37.38}, "sites": [["Na", "12c", 0, 0, 0.1643], ["Ta", "6b", 0, 0, 0], ["Ta", "18e", 0.3591, 0, 0.25], ["O", "12c", 0, 0, 0.0933], ["O", "18e", 0.7553, 0, 0.25], ["O", "36f", 0.0321, 0.2776, 0.5307]], "relaxed_in": "vdW-DF2", "starting_structure": "a measured one from the Crystallography Open Database", "before_relaxation": {"space_group": "R-3c", "cell": {"a": 6.198, "c": 36.56}, "sites": [["Na", "12c", 0, 0, 0.1676], ["Ta", "6b", 0, 0, 0], ["Ta", "18e", 0.3661, 0, 0.25], ["O", "12c", 0, 0, 0.0939], ["O", "18e", 0.75, 0, 0.25], ["O", "36f", 0.0327, 0.2723, 0.5309]]}}, "values": {"volume_Å3_per_atom": 12.85, "density_g_per_cm3": 7.19, "formation_energy_eV_per_atom": -3.073, "band_gap_eV": 3.37, "least_direct_gap_eV": 3.48, "magnetic_order": "none"}, "measured": ["Measured at 293 K: a = 6.198 Å and c = 36.560 Å (Revue de Chimie Minerale 22, 817, 1985; COD 1518102). The relaxed volume is 7.8% larger. In the measured cell, the relaxed fractional coordinates put every atom within 0.13 Å of its measured place."], "notes_on_the_results": {"notes": ["Relaxed Na₂Ta₄O₁₁: space group R-3c, 34 atoms in the primitive cell, 12.85 Å³ per atom, 7.19 g/cm³", "Neighbours: Na has 7 O (3 at 2.49, 1 at 2.65 and 3 at 2.81 Å). Ta1 has 6 O at 2.03 Å [TaO₆ octahedron]. Ta2 has 7 O (6 at 2.00 to 2.08 and 1 at 2.52 Å) [TaO₇ pentagonal bipyramid]. O1 has 3 Ta at 2.08 Å and 1 Na at 2.65 Å. O2 has 3 Ta (2 at 2.02 and 1 at 2.52 Å, the nearest two 156° apart). O3 has 2 Ta at 2.00 and 2.03 Å (135° apart) and 2 Na at 2.49 and 2.81 Å. The shortest Ta–Ta distance is 3.54 Å, Na–Ta 3.65 Å and Na–Na 3.68 Å.", "Formation energy: −3.073 eV per atom, from bcc Na (space group Im-3m), bcc Ta (space group Im-3m) and O₂ molecules.", "Magnetism: no moments survive from a start with parallel spins.", "Band gap (vdW-DF2): 3.37 eV, indirect, from Γ to the zone-boundary point k = (0, 0.5, 1). The least direct gap is 3.48 eV, at the zone-boundary point k = (0, 0.5, 1). Here k is in the reciprocal axes of the conventional cell."]}, "run_times": {"this_calculation": ["The learned potential PET-MAD, first guess at the structure, which DFT may not use (34 atoms): 15 s on 4 vCPUs (AMD EPYC).", "VASP, vdW-DF2 single point, 2 runs (34 atoms): 1.8 min (16 k-points, spin-polarised, light settings) and 2.3 min (50 k-points) on 32 vCPUs.", "The learned potential PET-OMat, finite-difference Hessian to precondition DFT's relaxation (34 atoms): 12 s on 4 vCPUs (Intel Xeon).", "VASP, vdW-DF2 relaxation (34 atoms, 16 k-points, 5 steps): 7.4 min on 32 vCPUs (Intel Xeon).", "VASP, vdW-DF2 single point with band energies (34 atoms, 25 k-points, bands at 61 k-points): 6.5 min on 32 vCPUs (AMD EPYC).", "Together these used 9.6 vCPU-hours."]}}